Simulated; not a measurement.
{"material": "Cmcm ZrSi₂(010) on Pm-3m Ti₃InN(100)", "family": "joints between two conductors", "design": {"substrate": "Ti3InN", "film": "ZrSi2", "fit": 1}, "method": "One abrupt interface between two stoichiometric slabs in vacuum, at 0 K, with the film strained to the substrate. Indices are on the axes of each space group's standard setting. Each crystal was relaxed beforehand in r²SCAN+rVV10 in VASP. The learned potential PET-MAD ranked its faces and endings, and with D3 chose the arrangement, and but for magnetic metals and some other magnets set the film's thinning and inner displacements and each slab's far face, which DFT holds as they are. r²SCAN+rVV10 in our DFT code (PAW, 480 eV, dipole correction) relaxed up to 6 Å on each side of the interface, and the same atoms of each slab alone, for up to three pairs of endings. The values are those of the pair with the highest work of separation less the cost of its two cuts, which is the potential's less what the bare slabs gain in DFT.", "check_against_measurements": {"summary": "The works were compared with published values for 30 pairs. The 6 pairs of solid elements, whose values rest on estimated surface energies, were 0.27 J/m² off (root mean square), but the 24 of a metal on a carbide, nitride or boride, mostly measured as liquid drops and then raised by 28% (the median by which the solid metals' calculated surface energies exceed their liquids' measured surface tensions), were 1.3 J/m² too high on average, and their differences hardly beat predicting none (1.15 against 1.26 J/m²). The work functions of 41 faces, nearly all of elements, were 0.31 eV off, and 0.11 eV too low on average. Works between other compounds, and the distance, are unchecked. About a fifth of the library was added after this comparison: most of its magnets, ordered alloys and semimetals, every crystal of over 24 atoms, and those with Pr, Nd or a noble gas.", "properties": {"work of separation": {"bar": "missed, with an error in a change of 1.18 J/m², against a bar of 0.45 and 1.44 for predicting no change", "least_change_taken_as_resolved": "1.45 J/m²"}, "contact potential": {"bar": "missed, with an error in a change of 0.41 eV, against a bar of 0.30 and 0.82 for predicting no change", "least_change_taken_as_resolved": "0.45 eV"}}}, "warnings": ["Nothing tests how far the two crystals would react in time, or whether this interface could be grown. Other faces, endings or oxygen contents can give very different values."], "substrate": {"formula": "Ti3InN", "space_group": "Pm-3m", "lattice_lengths_A": [4.179, 4.179, 4.179], "face": "(100)", "cells_in_the_ending": 1, "outer_planes_before_relaxing": "Ti₂N, TiIn at 2.1 Å", "on_the_relaxed_bare_face": "each element's outermost atom lies at a depth of 0.0 Å for N, 0.3 Å for Ti and 2.2 Å for In", "bare_work_function_eV": 3.67}, "film": {"formula": "ZrSi2", "space_group": "Cmcm", "lattice_lengths_A": [3.682, 14.811, 3.664], "face": "(010)", "cells_in_the_ending": 1, "outer_planes_before_relaxing": "Si₂, Zr at 2.1 Å, Si at 2.9 Å", "on_the_relaxed_bare_face": "each element's outermost atom lies at a depth of 0.0 Å for Si and 2.2 Å for Zr", "note": "The lattice lengths are the unstrained crystal's, and the bare levels the strained film's.", "bare_work_function_eV": 5.42}, "fit": "5 cells of ZrSi₂(010) on 4 of Ti₃InN(100), with [201] along [010], in 69.8 Å² and 120 atoms; the film is strained by +2.0% and +1.5% in the plane and −1.1% along its normal", "values": {"work_of_separation_J_per_m2": 3.91, "shortest_distance_across_A": 1.9, "contact_potential_eV": 1.75}, "standard_errors": {}, "definitions": {"work_of_separation_J_per_m2": "The energy to part the interface into two relaxed slabs, with the film still strained.", "shortest_distance_across_A": "The shortest distance between an atom of the substrate and one of the film.", "contact_potential_eV": "The film's work function less the substrate's, on the bare faces that join."}, "search": ["the learned potential PET-MAD, with D3's dispersion, relaxed 48 placings of 6 pairs of endings, and has a work of separation of 4.24 J/m² for this one", "Ti₃InN ends, before relaxing and in one cell of its face, in Ti₂N, TiIn at 2.1 Å", "ZrSi₂ ends, before relaxing and in one cell of its face, in Si₂, Zr at 2.1 Å, Si at 2.9 Å"], "other_endings": ["in the same DFT with ZrSi₂ ending in Si, Zr at 0.8 Å, Si₂ at 2.9 Å, which ranks 0.34 J/m² behind: contact potential +0.55 eV and work of separation 3.43 J/m², with a bare work function of 4.22 eV for ZrSi₂ and Si–N nearest across (its joined cell's furthest atom, of Ti, moved 0.63 Å)", "in the same DFT with ZrSi₂ ending in Zr, Si at 0.8 Å, Si at 2.3 Å, which ranks 0.48 J/m² behind: contact potential −0.24 eV and work of separation 3.43 J/m², with a bare work function of 3.43 eV for ZrSi₂ and Zr–N nearest across (its joined cell's furthest atom, of Si, moved 1.43 Å; less sure, for a rearranged joined cell)"], "bonding": "shortest distance across 1.90 Å (Si–N, the film's atom first); contacts within 1.17 times their covalent radii and 0.7 Å of both atoms' shortest: Si–N 2.9 per nm² at 1.90–1.91 Å, Si–Ti 28.6 per nm² at 2.50–2.98 Å", "structure": {"cell_A": [[8.357, 0.0, 0.0], [0.0, 8.357, 0.0], [0.0, 0.0, 38.4]], "symbols": "Ti In Ti Ti N Ti In Ti Ti N Ti In Ti Ti N Ti In Ti Ti N Ti In Ti Ti N Ti In Ti Ti N Ti In Ti Ti N Ti In Ti Ti N Ti In Ti Ti N Ti In Ti Ti N Ti In Ti Ti N Ti In Ti Ti N Zr Si Si Zr Si Si Zr Si Si Zr Si Si Zr Si Si Zr Si Si Zr Si Si Zr Si Si Zr Si Si Zr Si Si Zr Si Si Zr Si Si Zr Si Si Zr Si Si Zr Si Si Zr Si Si Zr Si Si Zr Si Si Zr Si Si Zr Si Si", "substrate_atoms": 60, "positions_from_the_learned_potential_A": [[2.09, 2.09, 6.86], [8.36, 8.35, 6.67], [8.35, 2.09, 8.79], [2.09, 0.0, 8.79], [2.09, 2.09, 8.91], [2.09, 2.09, 10.95], [0.0, 0.0, 10.94], [8.35, 2.12, 13.01], [2.06, 8.35, 13.0], [2.09, 2.09, 13.0], [2.1, 2.1, 15.06], [8.36, 0.02, 15.11], [0.07, 2.61, 17.49], [1.6, 0.05, 17.49], [2.11, 2.09, 17.03], [2.09, 6.27, 6.86], [8.36, 4.18, 6.67], [8.35, 6.27, 8.79], [2.09, 4.18, 8.79], [2.09, 6.27, 8.91], [2.09, 6.27, 10.95], [0.0, 4.18, 10.94], [8.35, 6.24, 13.0], [2.12, 4.18, 13.01], [2.08, 6.27, 13.08], [2.08, 6.26, 15.18], [8.36, 4.18, 15.09], [8.29, 5.77, 17.51], [2.62, 4.13, 17.49], [2.11, 6.27, 17.25], [6.27, 2.09, 6.86], [4.18, 8.35, 6.67], [4.17, 2.09, 8.79], [6.27, 0.0, 8.79], [6.26, 2.09, 8.91], [6.27, 2.09, 10.95], [4.18, 0.0, 10.94], [4.19, 2.07, 13.0], [6.3, 0.02, 13.0], [6.27, 2.1, 13.09], [6.27, 2.08, 15.21], [4.17, 8.35, 15.08], [4.14, 1.57, 17.49], [6.81, 8.28, 17.57], [6.29, 2.09, 17.28], [6.27, 6.27, 6.86], [4.18, 4.18, 6.67], [4.17, 6.27, 8.79], [6.27, 4.18, 8.79], [6.26, 6.27, 8.91], [6.27, 6.27, 10.95], [4.18, 4.18, 10.94], [4.16, 6.29, 13.01], [6.25, 4.18, 13.01], [6.26, 6.28, 13.01], [6.29, 6.29, 15.07], [4.21, 4.19, 15.1], [4.29, 6.75, 17.47], [5.78, 4.26, 17.53], [6.3, 6.27, 17.05], [2.94, 4.6, 31.73], [2.1, 2.09, 31.42], [1.27, 3.76, 29.73], [3.78, 2.92, 28.85], [2.1, 2.09, 26.75], [2.94, 4.59, 26.75], [1.27, 3.76, 24.63], [3.78, 2.92, 23.85], [7.94, 2.91, 22.34], [2.11, 2.09, 21.7], [0.48, 1.26, 19.54], [1.27, 3.72, 19.55], [7.95, 2.92, 31.73], [7.11, 0.42, 31.42], [6.28, 2.09, 29.73], [0.43, 1.25, 28.85], [7.12, 0.41, 26.75], [7.96, 2.92, 26.75], [6.28, 2.09, 24.63], [0.44, 1.25, 23.85], [4.63, 1.26, 22.34], [7.12, 0.41, 21.52], [5.25, 8.13, 19.49], [6.27, 2.09, 19.18], [4.61, 1.25, 31.73], [3.77, 7.1, 31.42], [2.94, 0.42, 29.73], [5.45, 7.94, 28.85], [3.77, 7.1, 26.75], [4.61, 1.25, 26.75], [2.94, 0.42, 24.63], [5.45, 7.94, 23.85], [1.27, 7.93, 22.34], [3.78, 7.11, 21.56], [2.12, 6.28, 19.14], [2.94, 0.46, 19.56], [1.26, 7.94, 31.73], [0.43, 5.43, 31.42], [7.95, 7.1, 29.73], [2.1, 6.27, 28.85], [0.43, 5.43, 26.75], [1.27, 7.94, 26.75], [7.96, 7.1, 24.63], [2.11, 6.27, 23.85], [6.29, 6.27, 22.31], [0.43, 5.42, 21.55], [7.31, 4.39, 19.49], [8.2, 7.26, 19.5], [6.28, 6.27, 31.73], [5.44, 3.76, 31.42], [4.61, 5.43, 29.73], [7.12, 4.6, 28.85], [5.45, 3.76, 26.75], [6.28, 6.27, 26.75], [4.61, 5.43, 24.63], [7.12, 4.6, 23.85], [2.94, 4.61, 22.34], [5.45, 3.76, 21.53], [3.73, 2.93, 19.54], [4.39, 5.28, 19.49]], "relaxed_positions_A": [[2.09, 2.09, 6.86], [8.36, 8.35, 6.67], [8.35, 2.09, 8.79], [2.09, 0.0, 8.79], [2.09, 2.09, 8.91], [2.09, 2.09, 10.95], [0.0, 0.0, 10.94], [8.36, 2.18, 13.04], [2.01, 8.35, 13.04], [2.1, 2.09, 13.02], [2.1, 2.1, 15.11], [8.37, 0.01, 15.13], [0.05, 2.6, 17.49], [1.59, 0.03, 17.49], [2.11, 2.09, 17.08], [2.09, 6.27, 6.86], [8.36, 4.18, 6.67], [8.35, 6.27, 8.79], [2.09, 4.18, 8.79], [2.09, 6.27, 8.91], [2.09, 6.27, 10.95], [0.0, 4.18, 10.94], [8.37, 6.19, 13.03], [2.17, 4.19, 13.04], [2.09, 6.27, 13.09], [2.09, 6.27, 15.26], [8.35, 4.19, 15.14], [8.3, 5.77, 17.51], [2.63, 4.14, 17.5], [2.11, 6.26, 17.37], [6.27, 2.09, 6.86], [4.18, 8.35, 6.67], [4.17, 2.09, 8.79], [6.27, 0.0, 8.79], [6.26, 2.09, 8.91], [6.27, 2.09, 10.95], [4.18, 0.0, 10.94], [4.19, 2.01, 13.04], [6.36, 0.01, 13.03], [6.27, 2.1, 13.08], [6.27, 2.08, 15.23], [4.18, 8.35, 15.13], [4.16, 1.57, 17.5], [6.76, 8.27, 17.46], [6.28, 2.08, 17.34], [6.27, 6.27, 6.86], [4.18, 4.18, 6.67], [4.17, 6.27, 8.79], [6.27, 4.18, 8.79], [6.26, 6.27, 8.91], [6.27, 6.27, 10.95], [4.18, 4.18, 10.94], [4.17, 6.35, 13.03], [6.19, 4.18, 13.03], [6.27, 6.27, 13.01], [6.28, 6.28, 15.08], [4.19, 4.19, 15.12], [4.28, 6.75, 17.49], [5.82, 4.26, 17.43], [6.29, 6.27, 17.06], [2.93, 4.6, 31.78], [2.1, 2.09, 31.47], [1.27, 3.76, 29.78], [3.77, 2.92, 28.91], [2.1, 2.09, 26.81], [2.94, 4.59, 26.81], [1.27, 3.76, 24.69], [3.77, 2.92, 23.91], [7.93, 2.92, 22.39], [2.1, 2.09, 21.71], [0.5, 1.22, 19.56], [1.23, 3.7, 19.56], [7.95, 2.92, 31.78], [7.11, 0.42, 31.47], [6.28, 2.09, 29.78], [0.43, 1.25, 28.91], [7.11, 0.41, 26.81], [7.95, 2.92, 26.81], [6.28, 2.09, 24.69], [0.43, 1.25, 23.91], [4.63, 1.26, 22.39], [7.13, 0.41, 21.59], [5.33, 8.08, 19.51], [6.28, 2.09, 19.25], [4.6, 1.25, 31.78], [3.77, 7.1, 31.47], [2.94, 0.42, 29.78], [5.44, 7.94, 28.91], [3.77, 7.1, 26.81], [4.61, 1.25, 26.81], [2.94, 0.42, 24.69], [5.45, 7.94, 23.91], [1.28, 7.93, 22.39], [3.78, 7.11, 21.56], [2.11, 6.27, 19.27], [2.97, 0.48, 19.56], [1.26, 7.94, 31.78], [0.42, 5.43, 31.47], [7.95, 7.1, 29.78], [2.1, 6.27, 28.91], [0.43, 5.43, 26.81], [1.27, 7.94, 26.81], [7.95, 7.1, 24.69], [2.1, 6.27, 23.91], [6.28, 6.27, 22.37], [0.43, 5.42, 21.56], [7.22, 4.44, 19.51], [8.08, 7.25, 19.5], [6.27, 6.27, 31.78], [5.44, 3.76, 31.47], [4.61, 5.43, 29.78], [7.11, 4.6, 28.91], [5.44, 3.76, 26.81], [6.28, 6.27, 26.81], [4.61, 5.43, 24.69], [7.12, 4.59, 23.91], [2.93, 4.6, 22.39], [5.43, 3.77, 21.6], [3.71, 2.95, 19.57], [4.5, 5.28, 19.5]], "largest_force_eV_per_A": 0.063}, "run_times": ["structure search with the learned potential PET-MAD and D3 (120 atoms): 224 s on 16 vCPUs (Intel Xeon).", "r²SCAN+rVV10 relaxation of a slab in our DFT code, 7 runs (60 to 120 atoms): 34 to 593 s each on 16 vCPUs (AMD EPYC, Intel Xeon).", "r²SCAN+rVV10 single point of a slab in our DFT code, 7 runs (60 to 120 atoms): 24 to 242 s each on 16 vCPUs (AMD EPYC, Intel Xeon)."]}